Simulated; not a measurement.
{"formula": "CdP2O6", "space_group": "C2/c", "property": "band gap under pressure", "method": {"name": "r²SCAN, from cells of slightly less and more volume with the shape and atoms relaxed, at 0 K", "program": "dft", "known_error": "In our tests of r²SCAN on nine mostly stiff crystals without moments, the gap's dE/d ln V was on average 1.0 eV from the measured one and its dE/dP 7 meV per GPa, though a soft crystal's error per GPa can be many times that."}, "notes": ["The remaining notes are on the crystal's structure and ground state.", "A real form can lie above another if it is made at high pressure or temperature. DFT can also misrank two forms, as r²SCAN puts rutile above anatase, and hcp Co above bcc.", "The gap in r²SCAN is typically 20 to 30% too narrow, by our tests."], "caution": "Some of these results are doubtful; see the notes after them.", "values": {"gap_slope_with_pressure_meV_per_GPa": null, "gap_slope_with_log_volume_eV": null, "least_direct_gap_slope_with_log_volume_eV": null, "hydrostatic_bulk_modulus_GPa": 48.9}, "structure": {"cell": {"a": 12.498, "b": 8.648, "c": 10.473, "beta": 119.87}, "sites": [["Cd", "4c", 0.25, 0.25, 0], ["Cd", "4e", 0, 0.5356, 0.25], ["P", "8f", 0.0074, 0.2304, 0.4778], ["P", "8f", 0.1892, 0, 0.6899], ["O", "8f", 0.0415, 0.2584, 0.9184], ["O", "8f", 0.0489, 0.3633, 0.4257], ["O", "8f", 0.0931, 0.1361, 0.163], ["O", "8f", 0.1175, 0.1077, 0.5483], ["O", "8f", 0.2064, 0.4308, 0.8239], ["O", "8f", 0.219, 0.079, 0.8277]], "relaxed_in": "r²SCAN", "starting_structure": "a measured one from the Crystallography Open Database"}, "ground_state": {"method": "r²SCAN", "program": "dft", "energy_above_hull_meV_per_atom": 7, "band_gap_eV": 4.93, "magnetic_order": "none"}, "notes_on_the_results": {"notes": ["With 2% less and more volume (steps of 0.02 in ln V), and the shape and atoms relaxed, the pressure changes by +0.97 and −0.99 GPa, which is a bulk modulus of 48.9 GPa. Each 1% of volume changes a by 0.52%, b by 0.14% and c by 0.44%, and the angles too.", "The r²SCAN gap changes by +65 meV when squeezed and by −77 meV when stretched. Those make no single slope. The squeezed side alone gives a dE/d ln V of −3.25 eV and the stretched side −3.87, and neither counts as a result.", "The least direct gap changes by +65 meV when squeezed and by −77 meV when stretched. Those make no single slope. The squeezed side alone gives a dE/d ln V of −3.25 eV and the stretched side −3.87, and neither counts as a result.", "The remaining notes are on the crystal's structure and ground state.", "The crystal lies 7 meV per atom above another structure of this formula, one from the Materials Project in space group Pbca."]}, "run_times": {"this_property": ["r²SCAN relaxation in a fixed cell, 9 runs (36 atoms, 84 k-points): from 19 s (2 steps) to 46 s (7 steps) on 16 vCPUs (AMD EPYC), summing to 5.4 min.", "r²SCAN single point with band energies, 3 runs (36 atoms, 18 k-points, bands at 49 k-points): 10 to 19 s each on 16 vCPUs (AMD EPYC), summing to 48 s.", "Together these used 1.7 vCPU-hours."]}}